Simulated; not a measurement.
{"material": "amorphous SiO₂/largely crystalline HfO₂ with an oxide layer of 50% Ac and 50% Ce, at 3.6×10¹⁴ cations/cm²", "family": "thinner and thicker dipole layers between amorphous silica and largely crystalline hafnia", "design": {"dopant": "Ce", "codopant": "Ac", "share": 50, "cations": 4}, "added_cations_1e14_per_cm2": {"Ac": 1.81, "Ce": 1.81}, "method": "Learned potentials made this structure. NEP89 quenched the two films, and PET-MAD relaxed them, and then, with every mass set to 25 u, melted the middle of the stack at 5000 K, held it at 3200 K for 4.5 ps, cooled it to 1400 K in 9 ps and then to 100 K, and relaxed it. r²SCAN at 500 eV (PAW, Γ point, dipole correction) then relaxed it for up to 12 steps, towards 0.12 eV/Å. Atoms tagged 0 stayed where the potentials put them, and those tagged 2 moved as one body. The undoped stacks' and crystalline oxides' values were calculated beforehand in the DFT code, with the same PAW files. A threshold shift is the vacuum step of a blank, which is the same stack with a layer of HfO₂, less this stack's. The blank's layer has as many cations as this one. What HSE06 adds to the blank is taken from a blank with eight. No cell was tested for whether bonds still join the silica to the hafnia.", "check_against_measurements": "At this dose the method failed its check. With La, Al and Y, mean shifts from the blank were 0.165 V off, where predicting no shift gives 0.166, though the three came out in the measured order. From the stack with no layer, which wasn't the check's zero, they were 0.05 V off. The measured values were interpolated or scaled from other doses, and the other elements and quantities are unchecked at this one. No measured shift was compared for Ac. No measured shift was compared for Ce.", "limits": "There is no silicon channel, gate metal or fixed charge, and the layer was put at the interface by hand. The potentials have no explicit long-range electrostatics. PET-MAD's energies favour large dipoles more than r²SCAN's do, so it probably exaggerates differences between layers. The slab's free faces can set its gap. The melt's height is fixed by an assumed volume for each oxide, which the added thickness mostly repeats.", "note": "This is one small glass. Its step scatters from glass to glass by 0.6 to 1.2 V, depending on the layer, so only the mean of many is a prediction. A state's shares are as the DFT code divides it among the atoms, and another division would give other shares.", "zero_of_the_shifts": "The blank only adds HfO₂ to HfO₂, which should shift nothing, yet its vacuum step lies 0.21 ± 0.05 V from that of the stack with no layer, for an unknown cause. So the zero of these shifts is unsure by about that much, and those from the blank were mostly more negative than the measured ones.", "threshold_shift_of_all_cells_V": {"mean": -0.385, "standard_error": 0.079, "cells": 124, "mean_from_the_stack_with_no_layer": -0.179}, "r2SCAN": {"vacuum_step_hafnia_less_silica_eV": -2.017, "slab_gap_eV": 1.413, "highest_filled_state_shares": {"O": 0.94, "Si": 0.04, "Hf": 0.0, "Ce": 0.01, "Ac": 0.01}, "lowest_empty_state_shares": {"O": 0.03, "Si": 0.0, "Hf": 0.0, "Ce": 0.97, "Ac": 0.0}, "threshold_shift_V": 0.345, "largest_force_left_eV_per_angstrom": 0.088, "dopants": {"Ac": {"effective_coordination_number": 4.68, "oxygen_bond_angstrom": 2.52, "share_of_its_oxygens_on_Si": 0.5, "share_of_its_oxygens_on_Hf": 0.5}, "Ce": {"effective_coordination_number": 5.4, "oxygen_bond_angstrom": 2.268, "share_of_its_oxygens_on_Si": 0.64, "share_of_its_oxygens_on_Hf": 0.45}}, "Si_O_Si_bridges": 40, "oxygens_on_one_Si": 16, "O_O_bonds": 0}, "structure_from_the_learned_potentials": {"cell_angstrom": [10.5, 10.5, 28.0], "elements": "O Si O O O O O O O O O O O Si Si Si O O Si Si O O O O Si Si O Si Si O Si O Si O O O O Si O Si Si O O O Si O O O O O Si O O O O O O O Si O Si O Si O O Si Si Si Si O O O Hf O O Hf Hf O O O O O O O O O O O O Hf O O O Hf O Hf O O O O O O Hf O Hf O O Hf Hf Hf O O Hf O O O Hf Hf O O O O Hf O Hf Hf O Hf O Hf O Hf O O Hf Hf O O O Hf O O O Hf O Ce O O O O O Ac Ac Ce O", "tags": "01100111000100001100110111110001100100111000001010010110000111100011001111121122222111212221111211212221112211212222112211212122112221122211121211111111111", "positions_angstrom": [[9.02, 7.674, 5.983], [7.017, 6.062, 14.293], [2.547, 7.039, 10.891], [6.569, 7.898, 8.593], [5.704, 0.952, 7.634], [10.13, 0.162, 17.45], [2.864, 1.115, 14.961], [2.341, 1.529, 9.992], [7.184, 9.766, 6.045], [5.627, 4.313, 5.417], [6.888, 3.154, 7.301], [1.478, 3.54, 11.659], [9.786, 10.264, 5.942], [10.114, 6.482, 6.321], [3.222, 9.884, 6.263], [6.782, 3.162, 5.673], [10.336, 6.199, 12.138], [4.243, 5.326, 12.204], [4.653, 4.762, 6.682], [9.652, 3.538, 5.957], [5.677, 6.194, 10.292], [0.29, 7.584, 9.873], [3.261, 10.345, 7.815], [5.688, 2.712, 9.676], [5.377, 6.397, 11.848], [1.864, 7.829, 9.659], [2.017, 9.451, 9.7], [9.821, 6.598, 10.673], [9.175, 4.836, 8.579], [6.327, 1.685, 5.183], [5.993, 0.391, 6.11], [7.535, 9.812, 10.345], [2.107, 0.122, 13.842], [0.166, 2.249, 5.816], [3.303, 5.57, 6.258], [3.072, 6.994, 14.146], [5.41, 5.811, 7.648], [2.508, 6.942, 6.675], [5.959, 0.938, 11.592], [5.588, 2.481, 11.298], [7.87, 8.615, 9.342], [2.224, 7.022, 8.267], [3.272, 8.268, 6.182], [9.987, 6.098, 7.913], [8.67, 9.215, 6.473], [1.891, 0.118, 5.642], [8.44, 7.414, 10.344], [4.352, 3.371, 7.519], [6.664, 3.449, 11.992], [10.084, 5.055, 5.51], [0.534, 0.724, 6.345], [9.732, 4.92, 10.114], [1.067, 7.062, 5.963], [1.783, 1.362, 12.773], [1.543, 8.648, 17.205], [8.748, 9.251, 8.095], [8.274, 3.358, 5.101], [9.363, 3.619, 7.54], [5.638, 2.512, 8.108], [3.997, 2.56, 11.713], [7.395, 0.182, 11.717], [4.813, 7.87, 12.27], [9.816, 5.51, 15.346], [4.597, 10.316, 5.543], [0.81, 0.624, 7.974], [6.348, 6.304, 8.848], [2.436, 2.246, 11.469], [3.892, 8.288, 13.538], [2.168, 0.381, 8.864], [7.698, 5.417, 8.843], [2.915, 9.5, 13.049], [8.594, 1.251, 11.874], [10.252, 9.006, 15.964], [0.136, 3.578, 19.199], [5.239, 6.142, 17.436], [1.984, 0.78, 22.466], [1.979, 10.188, 18.641], [2.426, 5.577, 17.748], [3.734, 7.179, 22.898], [3.733, 9.986, 22.838], [7.232, 9.988, 22.846], [7.235, 1.929, 22.896], [3.734, 4.737, 22.844], [3.385, 8.682, 19.212], [7.35, 3.511, 19.157], [5.974, 9.119, 17.055], [8.974, 4.783, 20.89], [4.125, 0.56, 17.883], [8.983, 7.504, 21.082], [8.983, 0.782, 22.468], [5.482, 10.031, 20.885], [3.0, 4.124, 14.115], [0.844, 9.996, 14.598], [5.76, 10.167, 18.718], [1.781, 1.577, 18.415], [1.984, 6.031, 22.47], [6.791, 6.307, 12.713], [8.855, 8.224, 17.458], [8.973, 10.032, 20.884], [10.064, 2.396, 14.68], [7.232, 4.739, 22.852], [5.483, 4.783, 20.889], [5.485, 0.782, 22.47], [3.866, 3.586, 19.274], [5.692, 4.52, 18.664], [0.048, 6.386, 18.998], [3.734, 1.927, 22.896], [0.235, 3.368, 21.37], [4.355, 1.722, 16.303], [1.768, 7.204, 18.634], [1.982, 4.779, 20.888], [5.209, 3.397, 16.97], [3.736, 8.617, 21.367], [1.985, 2.252, 21.079], [5.484, 7.504, 21.085], [1.981, 10.028, 20.883], [6.933, 7.41, 17.399], [9.174, 5.003, 18.8], [0.232, 9.986, 22.836], [0.235, 7.179, 22.896], [9.406, 4.749, 16.761], [5.764, 5.227, 14.846], [0.234, 8.616, 21.366], [6.048, 1.0, 15.542], [7.234, 3.372, 21.373], [8.97, 9.707, 18.782], [7.235, 7.18, 22.899], [3.735, 3.368, 21.37], [7.149, 7.398, 15.275], [2.033, 3.552, 18.468], [0.236, 1.928, 22.895], [8.983, 6.033, 22.473], [5.486, 2.254, 21.084], [8.539, 10.059, 15.488], [6.627, 9.592, 14.878], [5.485, 6.032, 22.474], [8.984, 2.256, 21.082], [0.233, 4.737, 22.841], [7.113, 8.663, 19.276], [1.502, 2.926, 14.694], [10.128, 7.086, 15.429], [1.984, 7.502, 21.081], [2.472, 3.214, 16.477], [7.234, 8.621, 21.37], [7.381, 5.959, 18.708], [2.155, 5.621, 12.435], [0.582, 4.795, 14.621], [7.454, 0.628, 18.432], [0.374, 9.01, 19.358], [4.769, 8.905, 14.716], [7.204, 9.742, 13.035], [8.537, 1.793, 16.383], [8.982, 3.465, 12.308], [3.856, 5.339, 15.726], [8.44, 5.219, 14.414]]}, "structure_after_r2SCAN": {"cell_angstrom": [10.5, 10.5, 28.0], "elements": "O Si O O O O O O O O O O O Si Si Si O O Si Si O O O O Si Si O Si Si O Si O Si O O O O Si O Si Si O O O Si O O O O O Si O O O O O O O Si O Si O Si O O Si Si Si Si O O O Hf O O Hf Hf O O O O O O O O O O O O Hf O O O Hf O Hf O O O O O O Hf O Hf O O Hf Hf Hf O O Hf O O O Hf Hf O O O O Hf O Hf Hf O Hf O Hf O Hf O O Hf Hf O O O Hf O O O Hf O Ce O O O O O Ac Ac Ce O", "tags": "01100111000100001100110111110001100100111000001010010110000111100011001111121122222111212221111211212221112211212222112211212122112221122211121211111111111", "positions_angstrom": [[9.02, 7.674, 5.983], [7.167, 5.978, 14.208], [2.603, 7.081, 10.89], [6.569, 7.898, 8.593], [5.704, 0.952, 7.634], [10.321, 0.024, 17.356], [2.997, 1.0, 14.828], [2.359, 1.564, 9.953], [7.184, 9.766, 6.045], [5.627, 4.313, 5.417], [6.888, 3.154, 7.301], [1.54, 3.506, 11.759], [9.786, 10.264, 5.942], [10.114, 6.482, 6.321], [3.222, 9.884, 6.263], [6.782, 3.162, 5.673], [10.39, 6.207, 12.122], [4.288, 5.299, 12.202], [4.653, 4.762, 6.682], [9.652, 3.538, 5.957], [5.676, 6.138, 10.274], [0.326, 7.575, 9.876], [3.261, 10.345, 7.815], [5.711, 2.686, 9.678], [5.456, 6.329, 11.835], [1.89, 7.842, 9.654], [2.018, 9.466, 9.711], [9.844, 6.604, 10.668], [9.175, 4.836, 8.579], [6.327, 1.685, 5.183], [5.993, 0.391, 6.11], [7.492, 9.814, 10.286], [2.215, 0.028, 13.722], [0.166, 2.249, 5.816], [3.303, 5.57, 6.258], [3.222, 6.967, 14.134], [5.41, 5.811, 7.648], [2.508, 6.942, 6.675], [5.981, 0.911, 11.618], [5.639, 2.458, 11.3], [7.872, 8.607, 9.327], [2.224, 7.022, 8.267], [3.272, 8.268, 6.182], [9.987, 6.098, 7.913], [8.67, 9.215, 6.473], [1.891, 0.118, 5.642], [8.469, 7.425, 10.337], [4.352, 3.371, 7.519], [6.699, 3.421, 12.002], [10.084, 5.055, 5.51], [0.534, 0.724, 6.345], [9.754, 4.93, 10.105], [1.067, 7.062, 5.963], [1.87, 1.274, 12.683], [1.685, 8.529, 17.044], [8.748, 9.251, 8.095], [8.274, 3.358, 5.101], [9.363, 3.619, 7.54], [5.638, 2.512, 8.108], [4.044, 2.534, 11.706], [7.427, 0.16, 11.665], [4.957, 7.818, 12.263], [9.994, 5.437, 15.197], [4.597, 10.316, 5.543], [0.81, 0.624, 7.974], [6.348, 6.304, 8.848], [2.499, 2.229, 11.439], [4.016, 8.262, 13.495], [2.168, 0.381, 8.864], [7.698, 5.417, 8.843], [3.004, 9.403, 12.921], [8.644, 1.2, 11.782], [10.387, 8.92, 15.829], [0.26, 3.446, 19.05], [5.354, 6.056, 17.364], [2.121, 0.653, 22.314], [2.105, 10.072, 18.488], [2.569, 5.474, 17.595], [3.87, 7.052, 22.746], [3.87, 9.859, 22.687], [7.369, 9.861, 22.694], [7.372, 1.802, 22.745], [3.871, 4.609, 22.692], [3.532, 8.567, 19.065], [7.466, 3.364, 18.997], [6.105, 8.997, 16.929], [9.111, 4.656, 20.738], [4.278, 0.46, 17.722], [9.119, 7.377, 20.931], [9.12, 0.655, 22.317], [5.619, 9.904, 20.733], [3.178, 4.066, 14.1], [0.943, 9.917, 14.462], [5.891, 10.05, 18.568], [1.95, 1.46, 18.34], [2.121, 5.904, 22.319], [6.897, 6.214, 12.641], [8.998, 8.086, 17.321], [9.11, 9.905, 20.733], [10.209, 2.348, 14.594], [7.368, 4.612, 22.7], [5.62, 4.656, 20.738], [5.622, 0.654, 22.318], [3.99, 3.487, 19.137], [5.821, 4.396, 18.526], [0.22, 6.26, 18.899], [3.87, 1.8, 22.744], [0.371, 3.24, 21.219], [4.488, 1.608, 16.139], [1.923, 7.104, 18.481], [2.118, 4.651, 20.736], [5.263, 3.319, 16.831], [3.872, 8.49, 21.216], [2.121, 2.125, 20.927], [5.621, 7.377, 20.933], [2.118, 9.9, 20.731], [7.063, 7.293, 17.289], [9.35, 4.908, 18.652], [0.368, 9.859, 22.684], [0.371, 7.052, 22.744], [9.622, 4.687, 16.622], [5.977, 5.11, 14.834], [0.371, 8.489, 21.215], [6.228, 0.94, 15.466], [7.371, 3.245, 21.222], [9.117, 9.563, 18.631], [7.372, 7.053, 22.747], [3.871, 3.241, 21.218], [7.279, 7.331, 15.16], [2.159, 3.435, 18.32], [0.372, 1.8, 22.744], [9.119, 5.906, 22.322], [5.623, 2.127, 20.933], [8.669, 9.973, 15.422], [6.77, 9.515, 14.798], [5.622, 5.905, 22.322], [9.121, 2.129, 20.93], [0.369, 4.61, 22.69], [7.238, 8.52, 19.131], [1.627, 2.831, 14.527], [10.308, 7.007, 15.275], [2.12, 7.374, 20.929], [2.517, 3.071, 16.353], [7.37, 8.494, 21.219], [7.54, 5.81, 18.549], [2.2, 5.656, 12.421], [0.749, 4.731, 14.446], [7.599, 0.48, 18.304], [0.518, 8.854, 19.213], [4.855, 8.975, 14.645], [7.306, 9.682, 12.96], [8.652, 1.748, 16.315], [9.08, 3.41, 12.24], [4.003, 5.24, 15.625], [8.602, 5.162, 14.306]]}, "run_times": ["melt and quench of 2 cells with the learned potential PET-MAD, 64 runs (155 atoms): 1,849 to 4,348 s each on 4 vCPUs (AMD EPYC, Intel Xeon).", "r²SCAN relaxation, 128 runs (155 atoms): 403 to 8,822 s each on 16 vCPUs (AMD EPYC, Intel Xeon).", "HSE06 single point, 4 runs (155 atoms): 722 to 1,228 s each on 16 vCPUs (AMD EPYC, Intel Xeon)."]}